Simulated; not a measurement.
{"formula": "Ba3Sr2Ga2", "space_group": "C2/m", "property": "Bader charges", "method": {"name": "r²SCAN, with Bader's analysis of the density", "program": "our DFT code", "known_error": "In our tests on over 100 crystals, our DFT code's and VASP's mean charges of an element differed by 0.01 e in the median, and by about 0.3 e at most, in perchlorates, where our DFT code's match a calculation with all the electrons."}, "notes": ["Sites are numbered by element in the order of the structure's list, and are given only where an element's atoms differ by 0.05 e or more.", "A Bader charge is not an oxidation state: in a salt it's usually smaller, and in an alloy it also counts how the atoms share the space.", "Our own script averages the atoms' charges, and gives any maximum of the density on a bond between two like atoms of a non-metal or metalloid to those atoms."], "caution": "Some of these results are doubtful; see the notes after them.", "structure": {"cell": {"a": 15.29, "b": 4.389, "c": 10.129, "beta": 112.88}, "sites": [["Ba", "2a", 0, 0, 0], ["Ba", "4i", 0.1218, 0, 0.4312], ["Sr", "4i", 0.3281, 0, 0.172], ["Ga", "4i", 0.3194, 0, 0.7893]], "relaxed_in": "r²SCAN", "starting_structure": "a calculated one from the Alexandria database"}, "values": {"mean_charges_e": null}, "ground_state": {"method": "r²SCAN", "program": "our DFT code", "energy_above_hull_meV_per_atom": 53, "magnetic_order": "antiferromagnetic"}, "notes_on_the_results": {"notes": ["A run for this analysis departs from the ground state's: a moment differs by 0.38 μB. So one of the two isn't converged, or they are in different states. For that reason its figures, which follow, don't count as the crystal's values.", "Bader charges, in e, as each element's mean: Ba +0.87, Sr +0.84 and Ga −2.15.", "Where an element's atoms differ, their charges by site are: Ba1 +0.94 and Ba2 +0.84.", "The atoms' regions have mean volumes, in Å³, of: Ba 41.0, Sr 37.2 and Ga 57.9.", "The remaining notes are on the crystal's structure and ground state.", "DFT often gives a metal weak moments that the real one lacks, so this one's may not be real.", "In its magnetic order, a distortion strains the crystal by up to 0.4% and shifts atoms by up to 0.02 Å, which is averaged out in the structure that is given."]}, "run_times": {"this_property": ["Our DFT code, r²SCAN single point with Bader charges (14 atoms, 144 k-points, spin-polarised): 10 min on 16 vCPUs (AMD EPYC)."]}}